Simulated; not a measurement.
{"step": "TaI3* → TaI2* + I*", "face": "Al₃Ta(110)", "about": "Part of a network of reactions for the thermal atomic layer deposition of Al3Ta on itself. The slab was cut from the crystal at rev-vdW-DF2's lattice (a = 3.846, c = 8.550 Å), and is 8.1 Å thick, with its lowest 57% of atoms held and Al outermost. In rev-vdW-DF2 it had the lowest surface energy of 23 endings of 9 low-index faces that aren't polar, each in its smallest cell, at chemical potentials midway between those of the film's equilibria with its two neighbouring solids. In rev-vdW-DF2's tests of this slab with Cl, CO and an adatom, a finer k-mesh than the energies' moved an energy of adsorption by up to 0.01 eV (0.7%), a wider cell (where the site was the same) by 0.01 eV (0.6%), and more held layers by 0.04 eV (2.3%), where the percentages are of those energies' mean size.", "method": "Plane-wave PAW DFT in our DFT code. rev-vdW-DF2 made the structures and vibrations, from starts that learned potentials proposed, and r²SCAN+rVV10, optB88-vdW and RPBE are single points on those structures. optB88-vdW is close kin to rev-vdW-DF2, so their agreement shows little, and RPBE has no dispersion, so it binds large fragments too weakly. A star marks what is adsorbed. Each fragment is alone in its cell on a clean face, where a film that grows is crowded and rough. Energies are electronic, with no zero-point energy unless they say so. The slab is Al66Ta18, with its lowest 48 atoms held, in a cell of 1.40 nm² by 25 Å, with a dipole correction. Its k-mesh is 2×2 shifted for structures and 3×3 for energies, which are extrapolated from a Gaussian smearing of 0.2 eV. Each energy had a search for lower electronic states. rev-vdW-DF2's also tested for a magnet, and the other methods have spin only where it found one. Wavenumbers are with the slab held still, so by the reduced mass the stretch of a bond to one of its atoms is too low, by up to about half where that atom is much the lighter. Reactants and products are each at their lowest found, and apart, from runs that aren't among those timed here. Atoms count as bonded within 1.22 times the sum of their covalent radii plus 0.1 Å, and hollows of different stacking aren't told apart.", "search": "The learned potential PET-MAD began 18 scans and 40 guesses with the bonds half made, and refined the lowest, which it also tried at 24 other places. Another learned potential climbed from 32 copies of the lowest tops. DFT tried 5 of the lowest paths, and a lower one may exist. Moves between sites and conformers are taken to be faster than the step. One calculator jumped between all these structures, which is the likely cause of any warning on its trajectory's energy.", "known_errors": ["Against 15 barriers of small molecules on Ru, Rh, Ir and NiAl, derived from measurements (three are those of functionals that match molecular beams, one of them RPBE), the mean absolute error was 0.41 eV (46% of the mean size) in rev-vdW-DF2, 0.50 (55%) in r²SCAN+rVV10, 0.35 (39%) in optB88-vdW and 0.16 (18%) in RPBE. On average rev-vdW-DF2 put the 7 from the gas 0.56 eV (77%) too low, the 5 splittings on the surface 0.29 eV (31%) too low and the 3 recombinations 0.28 eV (22%) too high. In rev-vdW-DF2, 29 differences between them of over 0.2 eV (0.87 on average) were 58% off, and 86% had the right sign. So rev-vdW-DF2 missed our pass mark (0.2 eV and 25%, with differences under 50% off and 85% right in sign). RPBE met it. Trends between faces are barely tested. No measured case had a halogen, a precursor or a large ligand, or was on Mo or a silicide.", "In all 26 whole reactions that were checked against tabulated enthalpies (of metal halides, carbonyls and RuO₄), all four methods put the way from the gaseous precursor to the film too far uphill, by a mean 1.6 to 1.9 eV a molecule (47% to 57% of the mean size). Their spread doesn't show this error, and how it's shared among the steps is unknown.", "A random 162 steps were searched again on PET-MAD alone, about three times as hard and from another seed. In rev-vdW-DF2 its top was over 0.1 eV lower (about 14% of a typical barrier) in 24, and that much higher in 11. Only 10 of the lower ones were converged saddles that lead to the products, and those were at most 0.5 eV lower.", "As a test of the program alone, VASP made r²SCAN+rVV10 single points on the same structures for 1099 steps of smaller fragments without spin. Its barriers differed from our DFT code's by a mean 0.004 eV (0.6% of their mean size), and by at most 0.03."], "outcome": "The top is a saddle that was converged on DFT's forces, with a negative curvature along its mode. DFT relaxations from its two sides gave the structures before and after it. Those could stop at 0.05 eV/Å, so either may be a shelf and no true minimum.", "top_above_the_reactants_eV": {"rev-vdW-DF2": 0.4, "r²SCAN+rVV10": 0.36, "optB88-vdW": 0.36, "RPBE": 0.31, "range": "0.09 eV, 25% of their mean size (0.04 eV without RPBE)"}, "reaction_energy_eV": {"rev-vdW-DF2": 0.01, "r²SCAN+rVV10": 0.0, "optB88-vdW": -0.04, "RPBE": -0.15, "range": "0.16 eV, of values near zero (0.05 eV without RPBE)", "signs": "too near zero to tell"}, "rates": {"about": "By transition-state theory, at kT/h over the highest in free energy of the top and the two sides, with no tunnelling, diffusion or count of equivalent paths. Where two fragments meet, a constant is per site, and is to be multiplied by both coverages. The adsorbate's atoms vibrate harmonically on a rigid slab, with imaginary modes and those under 50 cm⁻¹ raised to that, which understates the entropy of what is loosely bound.", "°C": [200, 300, 400], "forward": {"rev-vdW-DF2_zero_point_change_to_the_top_eV": -0.01, "rev-vdW-DF2_prefactor_over_the_top_at_300_°C_per_s": "1.9e+12", "log10_rate_constant_per_s": {"rev-vdW-DF2": [8.1, 8.8, 9.3], "r²SCAN+rVV10": [8.5, 9.2, 9.6], "optB88-vdW": [8.5, 9.2, 9.6], "RPBE": [9.1, 9.6, 10.0], "range": [1.0, 0.8, 0.7], "range_without_RPBE": [0.4, 0.4, 0.3]}}, "backward": {"rev-vdW-DF2_zero_point_change_to_the_top_eV": 0.0, "rev-vdW-DF2_prefactor_over_the_top_at_300_°C_per_s": "1.5e+12", "log10_rate_constant_per_s": {"rev-vdW-DF2": [8.1, 8.8, 9.3], "r²SCAN+rVV10": [8.4, 9.1, 9.5], "optB88-vdW": [8.0, 8.7, 9.3], "RPBE": [7.3, 8.2, 8.8], "range": [1.1, 0.9, 0.7], "range_without_RPBE": [0.4, 0.4, 0.2]}}}, "in_rev-vdW-DF2": {"apart": {"TaI3*": "Ta to 4 Al and 1 Ta; I to 2 Al; I to 1 Al (×2)", "TaI2*": "Ta to 4 Al and 1 Ta", "I*": "I to 2 Al"}, "along_the_path": {"before": {"eV_against_the_top_on_the_structures_mesh": -0.42, "parting_Ta1–I2_Å": 2.81, "bonded": "Ta to 4 Al and 1 Ta; I to 1 Al (×2); I to 2 Al"}, "top": {"eV_against_the_top_on_the_structures_mesh": 0.0, "parting_Ta1–I2_Å": 3.83, "bonded": "Ta to 4 Al and 1 Ta; I to 2 Al; I to 1 Al"}, "after": {"eV_against_the_top_on_the_structures_mesh": -0.01, "parting_Ta1–I2_Å": 4.22, "bonded": "Ta to 4 Al and 1 Ta; I to 2 Al; I to 1 Al"}}, "at_the_top": {"bonds_to_the_slab_Å": {"Ta1–Ta(s)": [2.64], "Ta1–Al(s)": [2.73, 2.87, 2.89, 2.9], "I2–Al(s)": [2.85, 2.85], "I3–Al(s)": [2.88]}, "own_bonds_Å": {"Ta1–I3": 2.8, "Ta1–I4": 2.76}, "bader_charge_e": -1.39, "bader_charges_e": {"Ta1": 0.31, "I2": -0.67, "I3": -0.54, "I4": -0.49}, "work_function_eV": {"clean": 4.01, "with_it": 4.5}, "d_band_centre_of_the_bonded_atoms_when_clean_eV": 0.47, "largest_move_of_a_slab_atom_Å": 0.16, "wavenumbers_cm-1": "15i 22 24 29 41 53 63 75 96 109 161 166", "structure_Å": "Ta1 0.00 0.00 1.33; I2 -2.84 -2.22 2.61; I3 -1.65 1.63 2.90; I4 2.16 -0.68 2.90; Ta(s) -0.12 -0.04 -1.31; Al(s) 1.28 -2.26 0.10; Al(s) -1.48 2.15 0.07; Al(s) -1.42 -2.23 0.15; Al(s) 1.29 2.11 0.15; Al(s) -4.19 -2.21 0.10"}}, "run_times": ["a search for a fragment's poses with the learned potential PET-MAD (88 atoms): 414 s on 16 vCPUs (Intel Xeon).", "a search for a step's saddles with the learned potential PET-MAD (88 atoms): 393 s on 16 vCPUs (AMD EPYC).", "rev-vdW-DF2 search for a saddle and its ends in our DFT code, with the learned potential PET-MAD choosing the steps, 2 runs (88 atoms): 383 to 4,858 s each on 16 vCPUs (AMD EPYC, Intel Xeon).", "rev-vdW-DF2 relaxation of a slab in our DFT code (84 atoms): 35 s on 16 vCPUs (AMD EPYC).", "rev-vdW-DF2 single point on a slab in our DFT code, with a search for lower electronic states, 3 runs (84 to 88 atoms): 18 to 594 s each on 16 vCPUs (AMD EPYC, Intel Xeon).", "r²SCAN+rVV10 single point on a slab in our DFT code, with a search for lower electronic states, 2 runs (84 to 88 atoms): 126 to 272 s each on 16 vCPUs (AMD EPYC, Intel Xeon).", "optB88-vdW single point on a slab in our DFT code, with a search for lower electronic states, 2 runs (84 to 88 atoms): 29 to 144 s each on 16 vCPUs (AMD EPYC, Intel Xeon).", "RPBE single point on a slab in our DFT code, with a search for lower electronic states, 2 runs (84 to 88 atoms): 28 to 55 s each on 16 vCPUs (AMD EPYC).", "searches for saddles and their ends with a learned potential, and not DFT (88 atoms): 23 s on one shared H100.", "rev-vdW-DF2 force constants of an adsorbate by finite differences in our DFT code (88 atoms): 478 s on 16 vCPUs (Intel Xeon)."]}